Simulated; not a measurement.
{"formula": "RbZnP3O9", "space_group": "R32", "property": "band gap under pressure", "method": {"name": "r²SCAN, from cells of slightly less and more volume with the shape and atoms relaxed, at 0 K", "program": "dft", "known_error": "In our tests of r²SCAN on nine mostly stiff crystals without moments, the gap's dE/d ln V was on average 1.0 eV from the measured one and its dE/dP 7 meV per GPa, though a soft crystal's error per GPa can be many times that."}, "notes": ["The remaining notes are on the crystal's structure and ground state.", "The gap in r²SCAN is typically 20 to 30% too narrow, by our tests."], "caution": "Some of these results are doubtful; see the notes after them.", "values": {"gap_slope_with_pressure_meV_per_GPa": -7.1, "gap_slope_with_log_volume_eV": 0.35, "least_direct_gap_slope_with_log_volume_eV": null, "hydrostatic_bulk_modulus_GPa": 48.8}, "structure": {"cell": {"a": 10.273, "c": 7.351}, "sites": [["Rb", "3a", 0, 0, 0], ["Zn", "3b", 0, 0, 0.5], ["P", "9d", 0.4298, 0, 0], ["O", "9e", 0.3422, 0, 0.5], ["O", "18f", 0.0921, 0.9033, 0.3342]], "relaxed_in": "r²SCAN", "starting_structure": "a calculated one from the Materials Cloud three-dimensional crystals database, as copied in the data set Massive Atomic Diversity"}, "ground_state": {"method": "r²SCAN", "program": "dft", "energy_above_hull_meV_per_atom": 8, "band_gap_eV": 5.65, "magnetic_order": "none"}, "notes_on_the_results": {"notes": ["With 2% less and more volume (steps of 0.02 in ln V), and the shape and atoms relaxed, the pressure changes by +1.00 and −0.95 GPa, which is a bulk modulus of 48.8 GPa. Each 1% of volume changes a by 0.39% and c by 0.22%.", "The r²SCAN gap changes by −10 meV when squeezed and by +4 meV when stretched, so dE/d ln V is 0.35 eV and dE/dP is −7.1 meV per GPa. The two sides differ, so that slope is rough.", "The least direct gap changes by +17 meV when squeezed and by −48 meV when stretched. Those make no single slope. The squeezed side alone gives a dE/d ln V of −0.85 eV and the stretched side −2.41, and neither counts as a result.", "A slope of under 1 eV in the volume is within the method's error, so even its sign is unsure.", "The remaining notes are on the crystal's structure and ground state.", "The crystal lies 8 meV per atom above another structure of this formula, one from OQMD in space group R3."]}, "run_times": {"this_property": ["r²SCAN relaxation in a fixed cell, 5 runs (14 atoms, 6×6×6 k-mesh): from 10 s (2 steps) to 31 s (6 steps) on 16 vCPUs (AMD EPYC), summing to 87 s.", "r²SCAN single point with band energies, 3 runs (14 atoms, 54 k-points, bands at 31 k-points): 19 to 21 s each on 4 vCPUs (AMD EPYC), summing to 60 s.", "Together these used 27 vCPU-minutes."]}}